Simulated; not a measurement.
{"formula": "NbO2", "space_group": "I4_1/a", "property": "a dopant's or impurity's charge states, levels and formation energy", "of": {"defect": "interstitial Na"}, "series": ["Guests between the atoms in NbO2 (I4_1/a)", "Na between the atoms in different crystals"], "results": {"r²SCAN": {"method": {"name": "r²SCAN supercell at one k-point, searched from several starting structures in PBEsol, corrected for its size, and set against HSE06's band edges, with the energies of the states that are stable or nearly so from a larger supercell of 192 atoms at four k-points", "program": "VASP 6.6.1 for the supercells and the alignment of the band edges, and our DFT code for the host's permittivities, gap in HSE06 and competing phases, with our own scripts for the search, the relaxations and the size correction", "known_error": "As it's run here, against 10 measured levels of interstitials (all in Si or Ge), this method was 0.08 eV off on average, or 7% of the gap (18% at worst), where guessing mid-gap is 27% off. Any that it didn't find in the gap (2) count as at its edge. That passed our mark. The tests of the method as it's run here weren't blind: the calculation, and our rules for which values count, were refined after results on those cases had been seen, though nothing was fitted to them. Formation energies were checked only for 8 interstitial 3d metals in Si, and were 0.43 eV (16%) from measured ones on average, and mostly too low.", "formation_energies": "They are VASP's, all raised by 0.10 eV, which is our DFT code's difference from it on single points at a charge of +1, each with its own elements. That is because VASP's PAW files here are lighter."}, "values": {"host_band_gap_in_HSE06_eV": 1.5, "stable_charges": [1, 0], "further_charges_may_be_stable": true, "transition_levels": [{"charges": "+1/0", "above_valence_band_eV": null, "below_conduction_band_eV": null}], "formation_energy_with_fermi_level_at_valence_band_top_eV": {"+1": 2.25, "0": null}, "formation_energy_with_fermi_level_in_mid_gap_eV": 3.0, "growth_for_these_energies": {"favours_the_defect": "most", "chemical_potentials_from_elements_at_0_K_eV": {"Na": -1.94}, "in_equilibrium_with": ["solid NaNb₃O₆ (structure by analogy)"]}}, "bader_charges": {"method": "Bader's partition of r²SCAN's density in our DFT code, on VASP's structures and spins, in units of e. They are usually much smaller than formal charges.", "by_the_cell's_charge": {"+1": {"guest": 0.83, "nearest_neighbours": [{"element": "O", "count": 6, "mean_charge": -1.27, "in_the_perfect_crystal": -1.23}]}}}, "second_code": {"method": "Our DFT code repeated the stable states in r²SCAN as single points on VASP's structures and spins, with its own PAW files and its own energies of the elements. It then searched each for a lower electronic state, with the spin free and the atoms held. The structures, the band edges, any change in a larger supercell and any hydrogen-like estimate are taken from the first calculation, so those aren't checked.", "formation_energy_from_the_elements_in_mid_gap": {"VASP_eV": 0.96, "dft_eV": 1.06, "difference_as_percent": 10.8}, "search_by_charge": {"+1": "It found no state more than 0.05 eV lower."}}}, "HSE06": {"method": {"name": "HSE06 supercell at one k-point, with the atoms relaxed from where r²SCAN left them after a search in PBEsol, and corrected for its size, with r²SCAN's changes of energy in a larger supercell of 192 atoms at four k-points", "program": "Our DFT code, after the semilocal runs in VASP 6.6.1, with our own scripts for the search, the relaxations and the size correction", "known_error": "As it's run here, against 9 measured levels of interstitials (all in Si or Ge), this method was 0.13 eV off on average, or 12% of the gap (28% at worst), where guessing mid-gap is 26% off. Any that it didn't find in the gap (2) count as at its edge. That missed our pass mark, since it lacked over a fifth of the levels. It gave no value for 1 more. The tests of the method as it's run here weren't blind: the calculation, and our rules for which values count, were refined after results on those cases had been seen, though nothing was fitted to them."}, "values": {"host_band_gap_eV": 1.5, "stable_charges": [1, 0], "transition_levels": [{"charges": "+1/0", "above_valence_band_eV": 1.22, "below_conduction_band_eV": 0.28}], "capture_of_a_carrier": {"charge_before": 0, "captures": "hole", "zero_phonon_line_eV": 1.22, "relaxation_energy_eV": 0.35, "mean_phonon_energy_meV": 75, "huang_rhys_factor": 4.7, "classical_barrier_to_nonradiative_capture_eV": 0.53, "emission_peak_if_radiative_eV": 0.87, "emission_width_at_300_K_eV": 0.41}}}, "DD-RSH-CAM": {"method": {"name": "DD-RSH-CAM supercell at one k-point, with the atoms relaxed from where r²SCAN left them after a search in PBEsol, and corrected for its size, with r²SCAN's changes of energy in a larger supercell of 192 atoms at four k-points", "program": "Our DFT code, after the semilocal runs in VASP 6.6.1, with our own scripts for the search, the relaxations and the size correction", "known_error": "As it's run here, against 9 measured levels of interstitials (all in Si or Ge), this method was 0.23 eV off on average, or 20% of the gap (54% at worst), and mostly too high, where guessing mid-gap is 26% off. Any that it didn't find in the gap (2) count as at its edge. That missed our pass mark, since it lacked over a fifth of the levels. It gave no value for 1 more. The tests of the method as it's run here weren't blind: the calculation, and our rules for which values count, were refined after results on those cases had been seen, though nothing was fitted to them."}, "values": {"host_band_gap_eV": 1.53, "stable_charges": [1, 0], "transition_levels": [{"charges": "+1/0", "above_valence_band_eV": 1.19, "below_conduction_band_eV": 0.34}], "capture_of_a_carrier": {"charge_before": 0, "captures": "hole", "zero_phonon_line_eV": 1.19, "relaxation_energy_eV": 0.34, "mean_phonon_energy_meV": 76, "huang_rhys_factor": 4.5, "classical_barrier_to_nonradiative_capture_eV": 0.54, "emission_peak_if_radiative_eV": 0.85, "emission_width_at_300_K_eV": 0.4}}}}, "agreement": "The functionals r²SCAN, HSE06 and DD-RSH-CAM agree that this defect can turn positive (a donor level), and that it is stable at a charge of +1 and 0. A level counts here however deep it is, and needn't dope the crystal. Further charges may be stable in r²SCAN. The one level that can be compared is (+1/0): HSE06 and DD-RSH-CAM put it 81% and 78% of the way up their gaps, and differ by 3% of the gap. Levels that aren't settled in r²SCAN are left out of this comparison, and may differ more. These results aren't independent: the hybrids start from r²SCAN's structures and spins, or from each other's, and try no other charge, and r²SCAN takes HSE06's band edges.", "formation_energy_from_the_elements_in_mid_gap": {"about": "The guest comes from its element at 0 K, and any atom that it replaces returns to its own, so no compound limits their chemical potentials. The Fermi level is in the middle of HSE06's gap, and each method has its own lowest charge there. The elements have r²SCAN's structures and magnetic orders in each method, but for weak moments and moves worth under 0.05 eV, and any change that r²SCAN found in a larger supercell is added in each. Unless it's noted otherwise, the r²SCAN and rev-vdW-DF2 values are VASP's, shifted by our DFT code's difference from it on single points in r²SCAN. The HSE06 value comes from the same code and supercells as its levels, with no dispersion forces. The rev-vdW-DF2 value comes from single points in VASP on r²SCAN's structures and spins, at each charge within 0.5 eV of the lowest in r²SCAN. HSE06's and rev-vdW-DF2's formation energies haven't been checked against measurements.", "r²SCAN": {"program": "VASP, shifted towards our DFT code", "charge": 1, "energy_eV": 1.06}, "HSE06": {"program": "our DFT code", "charge": 1, "energy_eV": 1.67, "by_charge_with_fermi_level_at_valence_band_top_eV": {"+1": 0.92, "0": 2.15}}, "rev-vdW-DF2": {"program": "VASP, shifted towards our DFT code", "charge": 1, "energy_eV": 0.91}, "agreement": {"on_the_sign": "they agree", "spread_eV": 0.76, "spread_as_percent_of_the_mean_size": 63}}, "explaining_quantities": {"about": "These are for the first supercell, and the charges that came out stable, except those whose energy is only an estimate. Each functional relaxes from the last one's structure, and stops once it's predicted to gain under 8 meV more (16 in r²SCAN, after its first step), so distances may be a few hundredths of an Å off its own minimum, or still the last one's. One k-point can split bonds that should be equal, by as much as 6% for a soft centre in a narrow gap, and so a splitting of that size doesn't show a real distortion. A guest's move off its site may be false too. Orbitals are Kohn–Sham ones at the supercell's one k-point, which misses the band edges, and count from that functional's own valence-band top with no correction for the cell's charge, so they aren't transition levels. The nearest atoms needn't all be bonded.", "host_band_edges_on_r²SCAN's_structure_with_the_mean_potentials_aligned": {"r²SCAN": {"valence_band_top_eV": 0.0, "conduction_band_bottom_eV": 0.7}, "HSE06": {"valence_band_top_eV": -0.5, "conduction_band_bottom_eV": 1.0}}, "host_static_permittivity_in_r²SCAN_principal_values": [21.6, 35.6, 35.6], "r²SCAN": {"moments_and_shares": "within VASP's atomic spheres", "by_charge": {"+1": {"nearest_atoms_Å": {"O": [2.03, 2.03, 2.16, 2.17, 2.21, 2.21]}, "largest_move_of_a_host_atom_Å": 0.36, "the_cell's_moment_μB": 0, "highest_filled_orbital": {"eV": 0.12, "percent_on_the_guest": 0}, "lowest_empty_orbital": {"eV": 0.7, "percent_on_the_guest": 0}}}}, "HSE06": {"moments_and_shares": "Hirshfeld's and Voronoi's, in our DFT code", "by_charge": {"+1": {"nearest_atoms_Å": {"O": [2.02, 2.02, 2.21, 2.21, 2.22, 2.22]}, "largest_move_of_a_host_atom_Å": 0.43, "the_cell's_moment_μB": 0, "highest_filled_orbital": {"eV": 0.24, "percent_on_the_guest": 0}, "lowest_empty_orbital": {"eV": 1.53, "percent_on_the_guest": 0}}, "0": {"nearest_atoms_Å": {"O": [2.02, 2.02, 2.21, 2.21, 2.22, 2.22]}, "largest_move_of_a_host_atom_Å": 0.43, "the_cell's_moment_μB": 1, "moment_on_the_guest_μB": 0.0, "highest_filled_orbital": {"eV": 0.75, "percent_on_the_guest": 0}, "lowest_empty_orbital": {"eV": 1.53, "percent_on_the_guest": 0}}}}, "DD-RSH-CAM": {"moments_and_shares": "Hirshfeld's and Voronoi's, in our DFT code", "by_charge": {"+1": {"nearest_atoms_Å": {"O": [2.01, 2.01, 2.21, 2.21, 2.22, 2.22]}, "largest_move_of_a_host_atom_Å": 0.44, "the_cell's_moment_μB": 0, "highest_filled_orbital": {"eV": 0.23, "percent_on_the_guest": 0}, "lowest_empty_orbital": {"eV": 1.56, "percent_on_the_guest": 0}}, "0": {"nearest_atoms_Å": {"O": [2.01, 2.01, 2.2, 2.21, 2.22, 2.22]}, "largest_move_of_a_host_atom_Å": 0.44, "the_cell's_moment_μB": 1, "moment_on_the_guest_μB": 0.0, "highest_filled_orbital": {"eV": 0.7, "percent_on_the_guest": 0}, "lowest_empty_orbital": {"eV": 1.56, "percent_on_the_guest": 0}}}}}, "structure": {"host": {"relaxed_in": "r²SCAN", "relaxed_by": "our DFT code", "origin_choice": 2, "cell": {"a": 13.726, "c": 5.99}, "sites": [["Nb", "16f", 0.114, 0.1244, 0.4736], ["Nb", "16f", 0.1251, 0.3845, 0.2206], ["O", "16f", 0.0127, 0.3742, 0.9898], ["O", "16f", 0.0259, 0.3757, 0.5032], ["O", "16f", 0.1251, 0.0129, 0.2573], ["O", "16f", 0.125, 0.0239, 0.7486]], "starting_structure": "a measured one from the Crystallography Open Database"}, "defect_in_r²SCAN": {"supercell_vectors_Å": [[-6.863, -6.863, -2.995], [-6.863, 6.863, -2.995], [0.0, 0.0, -11.981]], "the_16_nearest_atoms_from_the_guest_by_charge_Å": {"+1": [["O", -0.28, 2.01, 0.04], ["O", 0.27, -2.01, -0.06], ["O", 1.63, 0.38, 1.37], ["O", -1.62, -0.38, -1.39], ["O", -1.73, -0.34, 1.34], ["O", 1.71, 0.35, -1.36], ["Nb", 1.89, 2.04, 0.04], ["Nb", -1.9, -2.04, -0.07], ["Nb", -1.89, 1.64, 1.42], ["Nb", 1.87, -1.64, -1.44], ["Nb", 1.74, -1.96, 1.37], ["Nb", -1.75, 1.95, -1.4], ["O", 0.37, -1.59, 2.89], ["O", -0.38, 1.59, -2.92], ["O", -0.43, 1.71, 2.93], ["O", 0.42, -1.71, -2.96]]}}}, "notes": {"on all the methods": ["The perfect crystal gains by a distortion that a defect or a carrier set off in another calculation, so it is probably unstable at 0 K. These numbers count from the undistorted form, and a state whose cell has taken up that distortion comes out too low.", "Charges from +1 to −1 were calculated, in a supercell of 96 atoms whose images lie 10.2 Å apart. There, at one mean-value k-point, away from Γ, VASP relaxed 50 defect structures with PBEsol, and then, with r²SCAN, the best at each charge that the defect held. A relaxation stops, often at its first step in the second functional, once it is predicted to gain under 4 meV more in the first or 8 meV in the second (16 after its first step), and that gain is counted. One that runs out of steps may have up to 50 meV left. The size correction (after Kumagai and Oba) uses a static permittivity of 22 to 36 by axis. Of the structures in PBEsol, 12 began from random places, at a charge of +1, and three of these came to no usable end. Where PBEsol left other forms near the best there, the lowest few were relaxed in r²SCAN too. That stage found no clearly lower state that is counted. Since the first supercell's size can decide between close structures, two more of them, at a charge of +1, were relaxed in r²SCAN in a larger one too. No clearly lower state came of that.", "Only its likeliest places and some random ones were calculated, so a lower one may have been missed.", "A guest that takes a host atom's site, and leaves that atom between the others, can count as this defect too, but the search often misses such forms. The values aren't compared with those of the two as separate defects, which may cost less.", "Only the nearest neighbours are listed, so longer bonds may be left out.", "Every value leaves out spin–orbit coupling, which in r²SCAN hardly changes the host's gap.", "The host was relaxed with its symmetry kept. On a coarser k-mesh that both codes took, VASP's gap with the supercell's PAW files differs from our DFT code's in HSE06 by −0.031 eV (−2.1%).", "DD-RSH-CAM's share of exact exchange comes from the electronic permittivity in r²SCAN, and wasn't made self-consistent. Fitted to the screening in the random-phase approximation on r²SCAN's bands, its inverse range is 1.37 Å⁻¹.", "The search can still miss a lower structure. In 91 settled defects of a random sample, twelve further random starting structures at each charge that they held lowered the least energy at some Fermi level by over 0.1 eV in 11, in r²SCAN's first supercell. The median of those falls was 0.4 eV (17% of the gap), and the largest 1.9 eV. Counting unstable charges too, 27 of 424 states fell by over 0.1 eV. This record's values include no such further random structures.", "To scale any error here, 0.1 eV is 6.7% of this crystal's gap in HSE06. The tests and other runs of ours that the methods' notes cite mostly used earlier builds of the programs."], "on r²SCAN": ["Aligned by the mean electrostatic potential, HSE06's valence-band top lies 0.50 eV below r²SCAN's, and its conduction-band bottom 0.31 eV above r²SCAN's, whose gap is 0.70 eV with the supercell's settings. Unless it is said below, a deep level stays put while those edges move, so its depth changes by that edge's shift.", "With r²SCAN, VASP also relaxed the states that are stable or nearly so in a larger supercell, of 192 atoms whose images lie 13.2 Å apart, and corrected them likewise. That changed their energies by +0.16 eV at +1. In that cell they and the perfect crystal were last relaxed with four k-points in place of one, which by itself changed their energies by up to 0.01 eV. The results include those changes, while the structures are the first cell's. Any other charge takes the change of the nearest one that was repeated. Counting from the valence-band top, the first cell alone gave (+1/0) not settled. A still larger cell might move the formation energy by up to as much again, either way.", "The level (+1/0) isn't settled: at a charge of 0, no state was found that holds its electron, but with a calculated band mass of 8.6 free-electron masses that would be bound too tightly for a hydrogen-like model. It isn't known whether the defect can turn negative.", "At a charge of +1, it has 6 O at 2.03 to 2.21 Å.", "From its element at 0 K, whatever else that would form, it costs 1.94 eV less.", "These further numbers aren't settled. With a calculated band mass of 8.6 free-electron masses, a hydrogen-like model would bind the electron at a charge of 0 by roughly 0.13 eV, though it doesn't hold for so tight an orbit.", "These numbers aren't settled, and are only for information. With the Fermi level at the valence-band top, the formation energy came out at 3.67 eV or less at a charge of 0. A bound isn't a run's energy, but that of the next charge with a weakly bound carrier added.", "O₂ is taken as no richer than at 1000 K and 1 bar, and all else is at 0 K.", "The chemical potentials rest on energies at 0 K in r²SCAN, by our DFT code, of the elements, the host and any competing phases, each relaxed within its symmetry and searched for lower magnetic states in small cells. Those phases were picked from lists of known and predicted crystals by earlier calculations and learned potentials' estimates, so one may have been missed. Unmeasured cells that seem to be only the host with a little of the guest weren't counted.", "The potentials depend on a compound of which our lists have no measured structure. If it isn't really so stable, the defect would usually cost less.", "By these energies, which may misrank them, this crystal lies at least 3 meV per atom above another form of its formula. Competing phases that are at least four fifths that formula were raised by as much for that part of their atoms, or that difference would count many times over."], "on HSE06": ["Our DFT code then relaxed the perfect cell and two of the defect's structures in HSE06, on the same lattice. The perfect cell's atoms moved by up to 0.04 Å, which gained 0.30 eV, and the defect's structures were given the same moves beforehand. The valence-band top and the gap of 1.50 eV are HSE06's by our DFT code for the crystal's own cell, whose atoms were relaxed likewise, but on a k-mesh and with its symmetry kept. That hardly changed the gap.", "At each structure's end our DFT code searched for a lower electronic state, with the net spin free. The atoms were held in that search, so it can miss a state that is lower only once they have moved. For the states that count it found none more than 0.03 eV lower.", "With r²SCAN, VASP also relaxed the states that are stable or nearly so in a larger supercell, of 192 atoms whose images lie 13.2 Å apart, and corrected them likewise. That changed their energies by +0.16 eV at +1. In that cell they and the perfect crystal were last relaxed with four k-points in place of one, which by itself changed their energies by up to 0.01 eV. HSE06 wasn't run in that cell, and its energies at those charges are given the same changes. Any other charge takes the change of the nearest one that was repeated.", "As the Fermi level rises through the gap, the defect's charge goes from +1 to 0. (+1/0) lies 1.22 eV above the valence-band top and 0.28 eV below the conduction-band bottom. No negative state was found to be stable in the gap.", "Counting from the valence-band top, the study from r²SCAN's energies, in the same gap, has (+1/0) not settled.", "At a charge of +1, it has 6 O at 2.02 to 2.22 Å. At a charge of 0, with one unpaired electron and 55% of the atoms' spin on two Nb, it has 6 O at 2.02 to 2.22 Å.", "The defect's own relaxation in HSE06 gained 0.47 eV at +1 and 1.16 eV at 0.", "At a charge of 0 the defect can capture a hole from the valence-band top, which frees 1.22 eV. The atoms then move, by 1.2 amu^½ Å in mass-weighted distance, and give 0.35 eV to phonons, so the emission peaks at 0.87 eV. Of that relaxation, 0.06 eV is the correction for the cell's size, mostly for the ions' polarisation beyond it. The motion and its forces are only those within the cell. By the forces that set off that motion, the phonons' mean energy is 75 meV, and so the Huang–Rhys factor is 4.7. That makes the band 0.39 eV wide at half its height in the cold, and 0.41 eV at 300 K. The two states' parabolas cross 0.53 eV up, which is the classical barrier to capture without light. Any error in HSE06's gap passes into these energies. Stiff modes rule the phonons' mean energy, so the Huang–Rhys factor is a lower bound. This hybrid's light, as it's calculated here, wasn't checked against measurement. This capture's relaxation rests on one k-point in the first supercell, and has no usable check on more. "], "on DD-RSH-CAM": ["Our DFT code then relaxed the perfect cell and two of the defect's structures in DD-RSH-CAM, on the same lattice. The perfect cell's atoms moved by up to 0.04 Å, which gained 0.40 eV, and the defect's structures were given the same moves beforehand. The valence-band top and the gap of 1.53 eV are DD-RSH-CAM's by our DFT code for the crystal's own cell, whose atoms were relaxed likewise, but on a k-mesh and with its symmetry kept. That narrowed the gap by 0.02 eV. DD-RSH-CAM's share of exact exchange falls from 100% at short range to 10% at long range, which is the inverse of the crystal's electronic permittivity, and is half way between at 0.3 Å. Where a band edge is made of d levels whose shell isn't full, DD-RSH-CAM's gap can be far too wide: by 1 to 3 eV in the monoxides from MnO to NiO (Liu et al., 2020, J. Phys.: Condens. Matter 32, 015502). In our tests it is 0.7 eV too wide in TiO₂, whose shell is empty, and in LiCoO₂, whose cobalt has no moment, it is 6.5 eV where HSE06 gives 4.2.", "At each structure's end our DFT code searched for a lower electronic state, with the net spin free. The atoms were held in that search, so it can miss a state that is lower only once they have moved. For the states that count it found none more than 0.03 eV lower.", "With r²SCAN, VASP also relaxed the states that are stable or nearly so in a larger supercell, of 192 atoms whose images lie 13.2 Å apart, and corrected them likewise. That changed their energies by +0.16 eV at +1. In that cell they and the perfect crystal were last relaxed with four k-points in place of one, which by itself changed their energies by up to 0.01 eV. DD-RSH-CAM wasn't run in that cell, and its energies at those charges are given the same changes. Any other charge takes the change of the nearest one that was repeated.", "As the Fermi level rises through the gap, the defect's charge goes from +1 to 0. (+1/0) lies 1.19 eV above the valence-band top and 0.34 eV below the conduction-band bottom. No negative state was found to be stable in the gap.", "Counting from the valence-band top, the study from r²SCAN's energies, in HSE06's gap of 1.5 eV, has (+1/0) not settled.", "At a charge of +1, it has 6 O at 2.01 to 2.22 Å. At a charge of 0, with one unpaired electron and 52% of the atoms' spin on two Nb, it has 6 O at 2.01 to 2.22 Å.", "The defect's own relaxation in DD-RSH-CAM gained 0.49 eV at +1 and 1.13 eV at 0.", "At a charge of 0 the defect can capture a hole from the valence-band top, which frees 1.19 eV. The atoms then move, by 1.2 amu^½ Å in mass-weighted distance, and give 0.34 eV to phonons, so the emission peaks at 0.85 eV. Of that relaxation, 0.06 eV is the correction for the cell's size, mostly for the ions' polarisation beyond it. The motion and its forces are only those within the cell. By the forces that set off that motion, the phonons' mean energy is 76 meV, and so the Huang–Rhys factor is 4.5. That makes the band 0.38 eV wide at half its height in the cold, and 0.40 eV at 300 K. The two states' parabolas cross 0.54 eV up, which is the classical barrier to capture without light. Any error in DD-RSH-CAM's gap passes into these energies. Stiff modes rule the phonons' mean energy, so the Huang–Rhys factor is a lower bound. This hybrid's light, as it's calculated here, wasn't checked against measurement. This capture's relaxation rests on one k-point in the first supercell, and has no usable check on more. "]}, "run_times": ["HSE06 single point, with a search for lower states, in our DFT code, 2 runs (96 to 97 atoms): 596 to 3,913 s each on 8 vCPUs (Intel Xeon).", "HSE06 relaxation, with a search for lower states, in our DFT code, 4 runs (96 to 97 atoms): 1,506 to 19,177 s each on 8 vCPUs (AMD EPYC, Intel Xeon).", "HSE06 band edges of the host in our DFT code (48 atoms): 78 s on 16 vCPUs (AMD EPYC).", "HSE06 relaxation of the host's own cell in our DFT code (48 atoms): 531 s on 8 vCPUs (AMD EPYC).", "HSE06 band edges of the host in our DFT code (48 atoms): 174 s on 8 vCPUs (AMD EPYC).", "DD-RSH-CAM single point, with a search for lower states, in our DFT code, 2 runs (96 to 97 atoms): 798 to 1,464 s each on 8 vCPUs (AMD EPYC, Intel Xeon).", "DD-RSH-CAM relaxation, with a search for lower states, in our DFT code, 4 runs (96 to 97 atoms): 1,187 to 17,784 s each on 8 vCPUs (AMD EPYC, Intel Xeon).", "DD-RSH-CAM band edges of the host in our DFT code (48 atoms): 197 s on 16 vCPUs (AMD EPYC).", "DD-RSH-CAM relaxation of the host's own cell in our DFT code (48 atoms): 778 s on 8 vCPUs (AMD EPYC).", "DD-RSH-CAM band edges of the host in our DFT code (48 atoms): 281 s on 8 vCPUs (AMD EPYC).", "HSE06 single point of a reference in our DFT code (1 atoms): 18 s on 8 vCPUs (AMD EPYC).", "r²SCAN single point, with a search for lower states, in our DFT code, 2 runs (96 to 97 atoms): 336 to 340 s each on 8 vCPUs (Intel Xeon).", "r²SCAN single point of a reference in our DFT code (1 atoms): 4 s on 8 vCPUs (AMD EPYC)."]}